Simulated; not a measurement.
{"formula": "CaSiN2", "space_group": "Pbca", "property": "relaxed structure and ground state", "method": {"name": "B3LYP", "program": "dft", "in_general": "The crystal is relaxed with density functional theory in a plane-wave PAW code, using B3LYP, a hybrid functional that was fitted to molecules, with a fifth of exact exchange, with spin. DFT starts from a learned potential's guess (PET-MAD or PET-OMat) where that lies near the starting structure, and from the starting structure too where the guess goes far. A few collinear magnetic orders are tried wherever a moment survives, and the relaxation keeps the starting symmetry unless such an order lowers it. All this is at 0 K, for perfectly ordered crystals, without zero-point energy, spin–orbit coupling, a Hubbard U or long-range dispersion forces. Here r²SCAN relaxes each crystal first and searches its magnetic orders. B3LYP then relaxes it again on a coarser k-mesh, and its energy is corrected to the usual mesh by the change that r²SCAN shows between the two. In HSE06, where we tested it, that leaves an error of about 2 meV per atom in an insulator, and up to 20 in a metal. Where both functionals give a crystal no moments and a gap of over 0.15 eV, and r²SCAN shows that the coarser mesh displaces its structure, that is corrected in the same way."}, "values": {"volume_Å3_per_atom": 12.32, "density_g_per_cm3": 3.24, "formation_energy_eV_per_atom": -1.3, "band_gap_eV": 5.11, "least_direct_gap_eV": 5.13, "magnetic_order": "none"}, "structure": {"cell": {"a": 5.18, "b": 10.299, "c": 14.782}, "sites": [["Ca", "8c", 0.1553, 0.2271, 0.1884], ["Ca", "8c", 0.2387, 0.5045, 0.5649], ["Si", "8c", 0.186, 0.2296, 0.4375], ["Si", "8c", 0.2217, 0.5172, 0.8122], ["N", "8c", 0.0974, 0.5216, 0.2165], ["N", "8c", 0.1455, 0.7274, 0.0364], ["N", "8c", 0.2025, 0.5724, 0.4093], ["N", "8c", 0.2355, 0.1799, 0.8391]], "relaxed_in": "B3LYP", "starting_structure": "a measured one from the Crystallography Open Database", "before_relaxation": {"space_group": "Pbca", "cell": {"a": 5.123, "b": 10.207, "c": 14.823}, "sites": [["Ca", "8c", 0.1538, 0.2259, 0.1876], ["Ca", "8c", 0.2414, 0.5097, 0.565], ["Si", "8c", 0.1828, 0.23, 0.4372], ["Si", "8c", 0.2265, 0.5166, 0.8121], ["N", "8c", 0.0949, 0.5226, 0.2155], ["N", "8c", 0.1495, 0.7239, 0.0354], ["N", "8c", 0.1972, 0.5732, 0.409], ["N", "8c", 0.2238, 0.1798, 0.8382]]}}, "measured": ["Measured at 150 K: a = 5.123 Å, b = 10.207 Å and c = 14.823 Å (Gál et al., Inorganic Chemistry, 2004; COD 4311197). The relaxed volume is 1.7% larger. In the measured cell, the relaxed fractional coordinates put every atom within 0.07 Å of its measured place."], "notes_on_the_results": {"notes": ["Relaxed CaSiN₂: space group Pbca, 64 atoms in the primitive cell, 12.32 Å³ per atom, 3.24 g/cm³", "Neighbours: Ca1 has 8 N (4 at 2.41 to 2.51 and 4 at 2.84 to 3.18 Å), 3 Ca (1 at 3.03 and 2 at 3.17 Å) and 2 Si at 3.06 and 3.13 Å [2 more N at 3.70 to 3.71 Å]. Ca2 has 6 N (4 at 2.41 to 2.50 and 2 at 2.83 to 3.02 Å), 2 Si at 3.01 and 3.09 Å and 1 Ca at 3.03 Å [2 more N at 3.36 to 3.46 Å]. Si1 and Si2 have 4 N at 1.74 to 1.77 Å [SiN₄ tetrahedron, angles 104 to 119°]. N1 and N3 have 2 Si at 1.74 to 1.77 Å (127 to 131° apart) and 4 Ca (2 at 2.41 to 2.51 and 2 at 2.84 to 3.08 Å). N2 has 2 Si at 1.76 Å (131° apart) and 3 Ca (1 at 2.47, 1 at 2.50 and 1 at 2.83 Å). N4 has 2 Si at 1.74 and 1.75 Å (136° apart) and 3 Ca (1 at 2.41, 1 at 2.46 and 1 at 3.18 Å). The shortest Si–Si distance is 3.15 Å.", "Formation energy: −1.300 eV per atom, from fcc Ca (space group Fm-3m), Si (space group Fd-3m) and N₂ molecules.", "Magnetism: no moments.", "r²SCAN had relaxed the crystal to 12.06 Å³ per atom.", "Band gap (B3LYP): 5.11 eV, indirect, from a point near k = (0.33, 0, 0) to Γ. The least direct gap is 5.13 eV, at Γ. On this structure r²SCAN's gap is 3.93 eV, and direct. Here k is in the reciprocal axes of the conventional cell."]}, "run_times": {"this_calculation": ["The learned potential PET-MAD, first guess at the structure, which DFT may not use (64 atoms): 13 s on 4 vCPUs (Intel Xeon).", "r²SCAN single point, 2 runs (64 atoms): 22 s (6 k-points) and 80 s (16 k-points, spin-polarised) on 4 vCPUs (Intel Xeon).", "r²SCAN single point (64 atoms, 60 k-points): 3 s on one H100 GPU.", "r²SCAN single point (64 atoms, 48 k-points): 21 s on 16 vCPUs (AMD EPYC).", "r²SCAN relaxation (64 atoms, 16 k-points, 6 steps): 18 s on 16 vCPUs (AMD EPYC).", "B3LYP relaxation (64 atoms, 6 k-points, 5 steps): 81 s on 16 vCPUs (AMD EPYC).", "r²SCAN single point with band energies, 2 runs (64 atoms, 16 k-points): 25 s (bands at 4 k-points) and 29 s (bands at 36 k-points) on 16 vCPUs (AMD EPYC).", "B3LYP single point (64 atoms, 6 k-points): 72 s on 16 vCPUs (AMD EPYC).", "Together these used 73 vCPU-minutes and 3 s of an H100."]}}